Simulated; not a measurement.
{"material": "amorphous SiO₂/largely crystalline HfO₂ with an oxide layer of 75% Zr and 25% Pm", "family": "dipole layers between amorphous silica and largely crystalline hafnia", "design": {"dopant": "Zr", "codopant": "Pm", "share": 25}, "added_cations_1e14_per_cm2": {"Pm": 1.81, "Zr": 5.44}, "method": "Learned potentials made this structure. NEP89 quenched the two films, and PET-MAD relaxed them, and then, with every mass set to 25 u, melted the middle of the stack at 5000 K, held it at 3200 K for 4.5 ps, cooled it to 1400 K in 9 ps and then to 100 K, and relaxed it. r²SCAN in our DFT code at 500 eV (PAW, Γ point, dipole correction) then relaxed it for up to 12 steps, towards 0.12 eV/Å. Atoms tagged 0 stayed where the potentials put them, and those tagged 2 moved as one body. The undoped stacks' and crystalline oxides' values were calculated beforehand in our DFT code, with the same PAW files. A threshold shift is the vacuum step of a blank, which is the same stack with a layer of HfO₂, less this stack's. The learned potential is poor for open 4f shells, so it melted La in place of Pm, and only the DFT relaxation tells the two apart. There Pm is trivalent, with its 4f electrons held in the core, so their levels are left out of the gap.", "check_against_measurements": "This method missed its check: for six elements, differences between mean shifts were 0.32 V off, where 0.25 was allowed and predicting no change gives 0.44. That supports a large change's direction, and not its size. The other quantities are unchecked. No measured shift was compared for Pm. No measured shift was compared for Zr.", "limits": "There is no silicon channel, gate metal or fixed charge, and the layer was put at the interface by hand. The potentials have no explicit long-range electrostatics. PET-MAD's energies favour large dipoles more than r²SCAN's do, so it probably exaggerates differences between layers. The slab's free faces can set its gap. The melt's height is fixed by an assumed volume for each oxide, which the added thickness mostly repeats.", "note": "This is one small glass. Its step scatters from glass to glass by 0.6 to 1.2 V, depending on the layer, so only the mean of many is a prediction. A state's shares are as our DFT code divides it among the atoms, and another division would give other shares.", "caution": "Some of these results are doubtful; see the notes after them.", "zero_of_the_shifts": "The blank only adds HfO₂ to HfO₂, which should shift nothing, yet its vacuum step lies 0.26 ± 0.05 V from that of the stack with no layer, for an unknown cause. So the zero of these shifts is unsure by about that much, and those from the blank were mostly more negative than the measured ones. This layer's mean shift is negative from the blank and positive from the stack with no layer, so the calculation doesn't show which way it moves a threshold.", "threshold_shift_of_all_cells_V": {"mean": -0.224, "standard_error": 0.069, "cells": 126, "mean_from_the_stack_with_no_layer": 0.037}, "r2SCAN": {"vacuum_step_hafnia_less_silica_eV": -1.196, "slab_gap_eV": 3.889, "highest_filled_state_shares": {"O": 0.93, "Si": 0.0, "Hf": 0.05, "Zr": 0.01, "Pm": 0.01}, "lowest_empty_state_shares": {"O": 0.39, "Si": 0.0, "Hf": 0.6, "Zr": 0.0, "Pm": 0.0}, "threshold_shift_V": -0.155, "largest_force_left_eV_per_angstrom": 0.089, "dopants": {"Pm": {"effective_coordination_number": 5.45, "oxygen_bond_angstrom": 2.376, "share_of_its_oxygens_on_Si": 0.17, "share_of_its_oxygens_on_Hf": 0.5}, "Zr": {"effective_coordination_number": 4.77, "oxygen_bond_angstrom": 2.056, "share_of_its_oxygens_on_Si": 0.04, "share_of_its_oxygens_on_Hf": 0.75}}, "Si_O_Si_bridges": 47, "oxygens_on_one_Si": 2, "O_O_bonds": 0}, "structure_from_the_learned_potentials": {"cell_angstrom": [10.5, 10.5, 29.0], "elements": "O O O O Si O O Si O Si O Si O O O O O Si Si O O Si Si Si O Si O O O Si O O O Si Si O O O Si O Si O O Si O Si O O Si O O O O O Si O O O O O O Si O Si Si O O O Si O O Si O O Hf O O O O O Hf O Hf Hf O O O Hf Hf O Hf Hf O O Hf Hf O O O O O O O O O Hf O O Hf Hf O O O O O O O Hf O O O Hf Hf Hf O Hf Hf O O O Hf O O O Hf O O O Hf O Hf O Hf O Zr O O O O Pm O O O Zr O O O O Zr Zr O O Zr O Pm O Zr", "tags": "11101010110011101010101001111111010100000111000000000001100111001111000111221212221211212222211111112212122121221211212111211122221221122111212211111111111111111111111", "positions_angstrom": [[1.195, 5.6, 13.944], [7.725, 8.35, 9.594], [9.801, 2.268, 11.979], [5.884, 2.443, 5.478], [0.653, 1.514, 11.459], [0.564, 1.267, 5.393], [7.161, 1.661, 11.965], [8.22, 1.629, 8.278], [8.744, 6.03, 9.448], [2.87, 5.951, 10.126], [4.979, 0.571, 7.243], [3.121, 4.092, 7.66], [4.644, 7.348, 13.168], [0.353, 8.909, 9.877], [0.913, 7.841, 12.325], [8.508, 2.124, 5.238], [9.047, 8.983, 11.798], [9.2, 8.319, 5.855], [1.516, 8.262, 8.968], [8.0, 7.351, 5.249], [5.711, 0.826, 9.894], [5.835, 0.018, 8.496], [7.646, 8.424, 11.214], [1.862, 1.843, 8.755], [3.276, 1.653, 5.609], [4.238, 8.012, 8.955], [6.491, 9.522, 11.672], [3.24, 4.759, 9.129], [8.02, 4.178, 11.334], [0.966, 6.192, 12.47], [8.45, 2.073, 9.779], [1.617, 6.714, 9.438], [7.012, 6.582, 7.526], [8.616, 5.675, 11.048], [3.934, 6.487, 6.147], [2.955, 8.958, 9.28], [9.583, 1.3, 7.474], [5.411, 6.386, 5.453], [4.66, 1.943, 6.427], [0.157, 7.94, 5.206], [6.974, 6.236, 5.925], [1.89, 5.468, 17.522], [3.198, 1.846, 9.707], [8.347, 2.575, 11.3], [1.915, 0.639, 7.663], [9.534, 1.0, 5.871], [1.792, 3.168, 7.792], [2.84, 7.321, 5.288], [8.152, 7.243, 8.486], [7.395, 0.229, 8.09], [2.162, 9.77, 5.402], [4.149, 7.168, 7.589], [7.429, 4.682, 5.606], [3.195, 5.057, 6.372], [1.643, 8.293, 5.785], [5.666, 0.134, 14.404], [4.211, 6.909, 10.166], [9.048, 9.944, 5.604], [7.467, 2.858, 7.52], [7.591, 6.832, 11.676], [4.233, 3.609, 11.563], [6.019, 0.607, 11.472], [4.41, 3.12, 7.517], [1.981, 0.748, 6.018], [3.52, 2.239, 11.259], [0.662, 1.668, 9.828], [5.479, 8.985, 8.771], [2.056, 2.119, 12.012], [7.337, 3.072, 5.912], [9.196, 7.953, 7.458], [1.437, 8.235, 7.382], [0.135, 9.017, 11.498], [9.078, 7.374, 18.909], [0.503, 8.793, 19.834], [2.204, 0.518, 23.366], [0.452, 6.917, 23.791], [7.615, 3.261, 20.209], [2.208, 9.765, 21.782], [8.114, 9.465, 17.356], [5.705, 9.772, 21.779], [9.203, 0.52, 23.364], [5.705, 7.245, 21.98], [8.927, 9.361, 19.194], [5.704, 0.522, 23.363], [0.367, 8.148, 16.518], [9.981, 0.641, 18.471], [5.704, 1.995, 21.973], [5.704, 3.89, 19.5], [7.455, 8.359, 22.262], [7.455, 4.477, 23.736], [5.704, 5.772, 23.367], [0.456, 3.105, 22.264], [3.956, 4.476, 23.739], [0.461, 3.039, 20.168], [0.541, 7.041, 18.187], [9.743, 1.743, 16.635], [2.464, 7.845, 18.307], [2.752, 2.976, 14.661], [9.623, 5.602, 17.444], [3.405, 8.108, 15.896], [0.454, 4.475, 23.736], [9.205, 7.24, 21.97], [7.791, 0.503, 19.89], [7.458, 6.919, 23.789], [7.077, 8.562, 20.068], [7.455, 3.109, 22.262], [2.204, 7.238, 21.976], [0.321, 0.402, 15.697], [3.953, 8.357, 22.266], [9.221, 1.976, 19.745], [7.455, 9.727, 23.737], [0.453, 9.724, 23.733], [5.418, 9.986, 17.95], [2.204, 1.988, 21.975], [4.179, 8.46, 20.185], [4.775, 1.565, 16.37], [3.952, 6.918, 23.794], [3.771, 1.658, 18.175], [9.206, 1.991, 21.975], [5.702, 1.902, 18.985], [3.75, 0.515, 19.888], [2.132, 4.335, 19.449], [3.954, 3.108, 22.264], [4.132, 1.53, 14.434], [0.506, 5.628, 19.756], [5.651, 7.072, 19.598], [2.204, 5.768, 23.368], [5.704, 4.523, 21.781], [3.954, 1.668, 23.79], [3.956, 9.726, 23.74], [2.467, 9.44, 19.54], [7.453, 1.669, 23.788], [9.202, 9.768, 21.779], [7.156, 5.108, 15.47], [5.8, 0.015, 19.811], [9.205, 4.517, 21.778], [0.454, 1.666, 23.794], [9.094, 3.194, 18.196], [9.078, 5.039, 19.273], [0.074, 3.281, 15.81], [9.204, 5.771, 23.362], [7.066, 5.61, 19.439], [0.455, 8.354, 22.262], [2.207, 4.517, 21.783], [6.468, 3.392, 15.96], [2.349, 3.003, 17.945], [4.12, 5.659, 19.326], [2.325, 5.655, 11.64], [6.38, 8.517, 15.472], [7.853, 7.008, 16.591], [5.623, 7.15, 17.663], [7.76, 1.674, 16.127], [3.827, 3.233, 20.115], [4.633, 8.768, 14.423], [5.458, 4.063, 17.555], [10.086, 5.705, 11.745], [3.02, 10.279, 14.564], [2.428, 0.037, 17.765], [6.544, 10.373, 16.354], [1.692, 4.36, 15.556], [3.655, 5.36, 15.542], [5.497, 3.105, 14.264], [1.724, 9.583, 16.096], [0.655, 10.469, 11.94], [4.505, 5.096, 13.322], [4.513, 1.064, 12.084], [3.736, 6.508, 17.146]]}, "structure_after_r2SCAN": {"cell_angstrom": [10.5, 10.5, 29.0], "elements": "O O O O Si O O Si O Si O Si O O O O O Si Si O O Si Si Si O Si O O O Si O O O Si Si O O O Si O Si O O Si O Si O O Si O O O O O Si O O O O O O Si O Si Si O O O Si O O Si O O Hf O O O O O Hf O Hf Hf O O O Hf Hf O Hf Hf O O Hf Hf O O O O O O O O O Hf O O Hf Hf O O O O O O O Hf O O O Hf Hf Hf O Hf Hf O O O Hf O O O Hf O O O Hf O Hf O Hf O Zr O O O O Pm O O O Zr O O O O Zr Zr O O Zr O Pm O Zr", "tags": "11101010110011101010101001111111010100000111000000000001100111001111000111221212221211212222211111112212122121221211212111211122221221122111212211111111111111111111111", "positions_angstrom": [[1.291, 5.748, 13.934], [7.716, 8.356, 9.586], [9.833, 2.315, 11.968], [5.884, 2.443, 5.478], [0.684, 1.565, 11.456], [0.564, 1.267, 5.393], [7.207, 1.705, 11.933], [8.22, 1.629, 8.278], [8.77, 6.052, 9.447], [2.864, 5.978, 10.102], [4.979, 0.571, 7.243], [3.121, 4.092, 7.66], [4.797, 7.378, 12.984], [0.356, 8.98, 9.846], [0.929, 7.907, 12.272], [8.508, 2.124, 5.238], [9.058, 9.074, 11.759], [9.2, 8.319, 5.855], [1.517, 8.299, 8.965], [8.0, 7.351, 5.249], [5.753, 0.821, 9.895], [5.835, 0.018, 8.496], [7.668, 8.457, 11.205], [1.862, 1.843, 8.755], [3.276, 1.653, 5.609], [4.239, 8.022, 8.946], [6.493, 9.541, 11.676], [3.213, 4.782, 9.11], [8.065, 4.214, 11.314], [0.989, 6.269, 12.459], [8.484, 2.097, 9.763], [1.605, 6.755, 9.446], [7.012, 6.582, 7.526], [8.658, 5.711, 11.052], [3.934, 6.487, 6.147], [2.964, 8.979, 9.272], [9.583, 1.3, 7.474], [5.411, 6.386, 5.453], [4.66, 1.943, 6.427], [0.157, 7.94, 5.206], [6.974, 6.236, 5.925], [2.085, 5.808, 17.334], [3.222, 1.847, 9.653], [8.386, 2.617, 11.277], [1.915, 0.639, 7.663], [9.534, 1.0, 5.871], [1.792, 3.168, 7.792], [2.84, 7.321, 5.288], [8.152, 7.243, 8.486], [7.395, 0.229, 8.09], [2.162, 9.77, 5.402], [4.149, 7.168, 7.589], [7.429, 4.682, 5.606], [3.195, 5.057, 6.372], [1.643, 8.293, 5.785], [5.853, 0.39, 14.052], [4.211, 6.917, 10.144], [9.048, 9.944, 5.604], [7.467, 2.858, 7.52], [7.666, 6.879, 11.693], [4.234, 3.691, 11.449], [6.056, 0.652, 11.488], [4.41, 3.12, 7.517], [1.981, 0.748, 6.018], [3.537, 2.314, 11.177], [0.67, 1.68, 9.823], [5.482, 8.986, 8.756], [2.087, 2.205, 11.954], [7.337, 3.072, 5.912], [9.196, 7.953, 7.458], [1.437, 8.235, 7.382], [0.149, 9.09, 11.468], [9.2, 7.666, 18.475], [0.664, 9.063, 19.481], [2.368, 0.83, 22.999], [0.616, 7.229, 23.424], [7.775, 3.554, 19.855], [2.372, 10.077, 21.415], [8.346, 9.792, 16.976], [5.869, 10.084, 21.412], [9.367, 0.831, 22.997], [5.869, 7.557, 21.612], [9.101, 9.652, 18.837], [5.868, 0.834, 22.996], [0.51, 8.364, 16.165], [10.206, 0.904, 18.182], [5.868, 2.307, 21.606], [5.878, 4.203, 19.151], [7.62, 8.671, 21.895], [7.619, 4.789, 23.368], [5.868, 6.084, 23.0], [0.62, 3.416, 21.897], [4.12, 4.788, 23.372], [0.615, 3.38, 19.786], [0.71, 7.36, 17.87], [9.878, 1.849, 16.297], [2.624, 8.242, 17.877], [2.927, 3.232, 14.453], [9.882, 5.845, 17.112], [3.644, 8.316, 15.546], [0.619, 4.786, 23.369], [9.369, 7.552, 21.603], [7.963, 0.802, 19.509], [7.622, 7.231, 23.422], [7.279, 8.868, 19.735], [7.619, 3.421, 21.895], [2.369, 7.55, 21.609], [0.5, 0.536, 15.388], [4.117, 8.669, 21.899], [9.374, 2.267, 19.38], [7.619, 10.039, 23.37], [0.617, 10.036, 23.366], [5.654, 10.186, 17.638], [2.369, 2.3, 21.608], [4.345, 8.77, 19.812], [4.976, 1.76, 16.104], [4.116, 7.229, 23.427], [3.923, 2.009, 17.858], [9.37, 2.303, 21.608], [5.867, 2.2, 18.64], [3.923, 0.838, 19.542], [2.26, 4.669, 19.138], [4.118, 3.42, 21.897], [4.283, 1.766, 14.213], [0.639, 5.964, 19.47], [5.871, 7.392, 19.233], [2.368, 6.08, 23.001], [5.868, 4.835, 21.414], [4.118, 1.98, 23.423], [4.12, 10.038, 23.372], [2.643, 9.771, 19.182], [7.618, 1.981, 23.421], [9.366, 10.08, 21.412], [7.501, 5.368, 15.324], [5.971, 0.326, 19.451], [9.37, 4.829, 21.411], [0.618, 1.978, 23.427], [9.181, 3.416, 17.812], [9.256, 5.308, 18.903], [0.228, 3.376, 15.517], [9.368, 6.082, 22.995], [7.251, 5.899, 19.114], [0.62, 8.666, 21.894], [2.371, 4.828, 21.416], [6.702, 3.687, 15.673], [2.478, 3.366, 17.536], [4.338, 6.005, 19.017], [2.333, 5.695, 11.621], [6.604, 8.753, 15.11], [8.102, 7.334, 16.27], [5.89, 7.398, 17.298], [7.912, 1.891, 15.74], [3.964, 3.542, 19.72], [4.854, 8.934, 14.064], [5.588, 4.334, 17.223], [10.123, 5.738, 11.749], [3.225, 10.494, 14.312], [2.609, 0.392, 17.43], [6.711, 10.625, 15.994], [1.835, 4.478, 15.547], [3.78, 5.545, 15.381], [5.631, 3.42, 14.036], [1.948, 9.772, 15.816], [0.7, 10.522, 11.938], [4.324, 5.182, 13.2], [4.53, 1.167, 11.992], [3.953, 6.787, 16.862]]}, "notes_on_the_results": {"known_limit": "Where our DFT code holds a lanthanide's 4f shell in the core, it uses pslibrary's PAW files with an added f projector. That projector was set by agreement with VASP, so a repeat in VASP isn't wholly independent. "}, "run_times": ["melt and quench of 2 cells with the learned potential PET-MAD, 64 runs (167 atoms): 2,367 to 5,759 s each on 4 vCPUs (AMD EPYC, Intel Xeon).", "r²SCAN relaxation in our DFT code, 127 runs (167 atoms): 127 to 958 s each on 16 vCPUs (AMD EPYC, Intel Xeon).", "HSE06 single point in our DFT code, 4 runs (167 atoms): 510 to 1,216 s each on 16 vCPUs (AMD EPYC, Intel Xeon)."]}